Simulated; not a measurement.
{"material": "amorphous Si₅₃Ca₄₇ oxynitride with 16% N", "nominal_atomic_percent": {"Ca": 19.45, "N": 9.38, "O": 49.24, "Si": 21.93}, "how_its_cells_were_made": "The learned potential PET-MAD-S 1.6 cooled 6 melts of about 103 atoms (starting temperature 3800 to 4300 K) at 83 to 95 K/ps, with its pressure corrected to DFT's, to 45% of their starting temperature, and then to 300 K in a few ps. VASP, in r²SCAN+rVV10 without spin, then relaxed each glass's atoms and volume at 0 K. Springs kept the hot anions from pairing. So fast a quench leaves more disorder than a real glass has, and the composition may really crystallise or unmix.", "cell": "Number 5 of 6. One cell's values scatter about the glass's.", "atoms_in_the_cell": {"Ca": 19, "N": 8, "O": 49, "Si": 21}, "structure": {"method": "A learned potential's quench, last relaxed in r²SCAN+rVV10 by our DFT code.", "cubic_cell_side_angstrom": 10.842, "positions_angstrom": {"Ca": [[1.15, 6.8, 7.27], [10.45, 1.39, 10.06], [0.38, 4.46, 1.4], [6.92, 0.26, 8.0], [6.15, 1.08, 0.33], [2.55, 0.88, 10.71], [8.56, 9.39, 0.37], [6.93, 3.51, 6.81], [10.56, 2.74, 6.23], [6.45, 6.55, 9.82], [3.93, 8.55, 7.76], [10.3, 9.28, 4.88], [4.65, 5.64, 4.88], [3.79, 2.03, 5.61], [0.69, 1.26, 2.9], [0.54, 8.98, 9.74], [3.86, 3.88, 0.63], [2.88, 9.14, 4.38], [8.26, 4.95, 3.69]], "N": [[6.65, 2.6, 9.03], [4.27, 10.62, 1.16], [8.38, 10.04, 6.27], [0.63, 10.51, 0.67], [9.79, 7.07, 3.97], [3.6, 6.46, 6.84], [1.4, 5.79, 3.18], [2.91, 5.99, 0.92]], "O": [[10.75, 0.14, 6.8], [2.1, 8.3, 1.9], [1.17, 7.79, 5.21], [5.46, 1.81, 2.5], [10.47, 8.62, 7.66], [10.14, 2.39, 1.47], [4.45, 8.08, 10.56], [7.82, 2.72, 0.48], [4.98, 1.32, 7.48], [8.53, 4.79, 5.88], [10.71, 3.09, 8.49], [2.02, 4.73, 8.29], [3.67, 0.41, 3.93], [8.86, 7.29, 10.08], [0.08, 5.34, 9.98], [7.89, 2.72, 3.03], [9.36, 5.68, 1.74], [1.83, 1.73, 6.57], [4.46, 3.83, 7.73], [8.18, 0.48, 1.47], [1.47, 0.16, 8.84], [8.38, 1.83, 6.49], [4.22, 2.19, 9.98], [9.64, 0.74, 4.34], [6.92, 0.81, 4.55], [10.42, 8.22, 1.49], [2.49, 9.93, 6.62], [5.6, 8.41, 2.03], [5.91, 3.28, 4.73], [6.94, 5.68, 7.76], [6.04, 9.06, 7.11], [4.12, 5.79, 9.45], [8.08, 7.45, 6.24], [6.66, 8.76, 4.47], [3.07, 4.02, 4.66], [8.38, 4.72, 9.81], [2.21, 7.6, 9.39], [6.02, 4.58, 0.06], [9.63, 6.01, 7.89], [8.03, 8.0, 2.22], [6.37, 9.71, 10.58], [6.49, 6.29, 3.56], [2.91, 1.97, 1.89], [1.52, 3.23, 10.53], [0.57, 3.26, 3.88], [3.68, 7.11, 3.53], [0.68, 5.26, 5.49], [0.88, 9.9, 3.35], [9.11, 10.53, 8.97]], "Si": [[9.44, 5.9, 9.52], [8.28, 6.0, 6.92], [2.62, 6.78, 2.38], [4.99, 2.48, 8.61], [3.27, 6.88, 10.4], [9.47, 7.16, 2.34], [7.17, 3.7, 10.21], [0.91, 4.02, 9.26], [5.12, 9.24, 0.72], [1.59, 4.43, 4.3], [4.0, 0.89, 2.43], [7.19, 8.77, 6.02], [6.49, 2.16, 3.74], [0.82, 9.34, 1.83], [9.66, 9.99, 7.53], [3.6, 5.25, 7.95], [8.61, 2.0, 1.71], [8.39, 0.71, 5.32], [1.56, 0.28, 7.22], [0.47, 6.58, 4.43], [6.65, 7.81, 3.11]]}}, "density": {"method": "The volume that VASP's r²SCAN+rVV10 gave after the learned potential's quench.", "known_error": "It was 4% from the measured density (root mean square) in 45 oxide glasses and dense films.", "g_per_cm3": 2.93}, "thermal_conductivity": {"method": "Calculated by the harmonic theory of Allen and Feldman, in r²SCAN+rVV10 without spin, by our plane-wave PAW DFT code. That relaxed the cell's atoms again at its volume, to 0.003 eV/Å, and found its force constants by perturbation theory, at 500 eV and Γ. They were interpolated to 4×4×4 wavevectors, with the long-ranged forces of the Born charges. A mode's diffusivity sums its couplings to the others by the heat flux, and we gave that sum's delta function a Gaussian's standard deviation of 1.3 meV, which is four spacings of the lower half of the modes. The modes have Bose–Einstein statistics, and the structure is frozen at every temperature. Anharmonicity, the long free paths of sound waves, any electrons' heat and a film's interfaces are left out.", "known_error": "It usually reads low, and it failed its check on films. For about 55 bulk oxide glasses at room temperature, it gave a median 0.8 of the measured value, and 0.65 to 1.1 for eight in ten. About a quarter of those were measured as diffusivities, which we multiplied by our own heat capacities. For 19 oxide and nitride films the median was 0.8 too, but that range was 0.5 to 1.6, and it predicted the changes between one laboratory's films no better than assuming none. In–Zn and In–Ga–Zn oxides read 0.45 to 0.75, and no oxide of Hf or Zr could be checked. Other temperatures are nearly unchecked, and the cold values can be much lower still, as Si₃N₄'s was at 100 K.", "cautions": ["Some of these results are doubtful; see the notes after them."], "at_300_k_w_per_m_k": 0.908, "along_x_y_and_z_at_300_k_w_per_m_k": [0.915, 0.935, 0.874], "by_temperature_w_per_m_k": {"100 K": 0.489, "150 K": 0.666, "200 K": 0.778, "250 K": 0.854, "300 K": 0.908, "400 K": 0.978, "500 K": 1.02, "600 K": 1.05}, "notes_on_the_results": {"cautions": ["In this cell, some interpolated modes away from Γ are imaginary, and are left out."]}}, "dielectric_response": {"method": "Perturbation theory in r²SCAN+rVV10 by our DFT code, on a shifted 2×2×2 mesh, with the ions' part from the harmonic modes at Γ. One soft mode can dominate that part in a cell.", "known_error": "These weren't themselves checked against measurements. In 356 oxide cells both constants were a median 2% above those of a method in VASP, whose static constant erred by about 25% against measured oxides. That one was 1.6 to 1.8 times too high for five of nine films with much La or Zr, and only 0.4 to 0.6 of the four highest measured constants, those of Nb₂O₅, SrTa₂O₆, LaLuO₃ and a bismuth borate.", "electronic_dielectric_constant": 2.94, "static_dielectric_constant": 10.4, "mean_born_charges_e": {"Ca": 2.35, "N": -2.18, "O": -1.87, "Si": 3.06}}, "run_times": ["r²SCAN+rVV10 relaxation, perturbation theory with a field and Allen–Feldman sums in our DFT code (97 atoms): 443 s on 16 vCPUs (AMD EPYC)."]}